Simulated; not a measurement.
{"formula": "TaV2", "space_group": "Fd-3m", "property": "surface energy and work function", "of": {"face": "(1 1 1)", "terminations": ["Ta, with V at 0.51 Å beneath it as cut", "3 V, with Ta at 1.54 Å beneath it as cut"]}, "method": {"name": "r²SCAN on a slab", "program": "dft", "known_error": "In our r²SCAN tests, work functions were 0.2 eV too low on average and up to 0.7 (37 faces of 16 crystals), and five elements' mean surface energies within 21% of measurement; compounds' are untested."}, "notes": ["The surface stress is rough: in our test on one face of a metal, it went from 0.8 to 1.9 N/m with the mesh and the thickness.", "The cut breaks 41.2 Ta–V (2.94 Å), 13.7 V–V (2.51 Å) and 4.6 Ta–Ta (3.07 Å) bonds per nm², for the two new faces together.", "The slab's two sides differ, so its energy and stress are their means, and any pair of numbers is in the order of the terminations.", "The slab is bare and stoichiometric. A learned potential (PET-OMat) chose its cut and starting positions, from which r²SCAN relaxed it, with its middle held. A reconstruction may have been missed, and no other thickness was tried.", "The values leave out spin–orbit coupling.", "The remaining notes are on the crystal's structure and ground state.", "A real form can lie above another if it is made at high pressure or temperature. DFT can also misrank two forms, as r²SCAN puts rutile above anatase, and hcp Co above bcc."], "structure": {"origin_choice": 2, "cell": {"a": 7.099}, "sites": [["Ta", "8a", 0.125, 0.125, 0.125], ["V", "16d", 0.5, 0.5, 0.5]], "relaxed_in": "r²SCAN", "starting_structure": "a measured one from the Crystallography Open Database", "slab": {"atoms": 24, "thickness_A": 16.4, "surface_cell": {"a": 5.02, "b": 5.02, "gamma": 120.0}}}, "values": {"mean_surface_energy_J_per_m2": 2.92, "work_function_eV": [3.93, 4.39], "mean_tensile_surface_stress_averaged_over_directions_N_per_m": 2.0, "outer_atoms_move_out_from_slab_middle_A": [{"Ta": -0.23}, {"V": -0.1}]}, "ground_state": {"method": "r²SCAN", "program": "dft", "energy_above_hull_meV_per_atom": 15, "magnetic_order": "none"}, "notes_on_the_results": {"notes": ["The remaining notes are on the crystal's structure and ground state.", "The crystal lies 15 meV per atom above another structure of this formula, one built by analogy in space group P6_3/mmc."]}, "run_times": {"this_property": ["The learned potential PET-OMat, screening and relaxations of candidate slabs, 3 runs (at most 112 atoms): from 47 s (1 face) to 2.6 min (7 faces) on 16 vCPUs (AMD EPYC), summing to 4.6 min.", "r²SCAN relaxation in a fixed cell, 5 runs (cell with vacuum): from 97 s (24 atoms, 64 k-points, 5 steps) to 17 min (60 atoms, 20 k-points, 10 steps) on 16 vCPUs (AMD EPYC), summing to 44 min.", "r²SCAN single point, 7 runs: from 42 s (24 atoms, 121 k-points, cell with vacuum) to 3.0 min (60 atoms, 42 k-points, cell with vacuum) on 16 vCPUs, summing to 11 min.", "r²SCAN single point, 3 runs (6 atoms): from 68 s (1,936 k-points) to 3.9 min (3,751 k-points) on 4 vCPUs (Intel Xeon), summing to 6.5 min.", "Together these used 16 vCPU-hours.", "These runs were for 5 cuts of its faces together."]}}